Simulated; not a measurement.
{"material": "amorphous Ge₂₅Sn₇Se₄₁S₂₇", "family": "selector and phase-change alloys", "design": {"base": "Se", "second": "Sn", "second_percent": 7, "third": "Ge", "third_percent": 25, "fourth": "S", "fourth_percent": 27}, "nominal_atomic_percent": {"Ge": 25.0, "S": 27.0, "Se": 41.0, "Sn": 7.0}, "method": "A learned potential (a NEP) cooled 6 melts of about 100 atoms (starting temperature 1200 K) at 0.7 K/ps, under 0.3 GPa, and another, PET-MAD, annealed them. r²SCAN+rVV10 then relaxed each glass's atoms and volume at 0 K. The melts were cooled under a load, which was chosen to bring six trial glasses near their measured densities. So fast a quench leaves more disorder than a real glass has, and the composition may really crystallise or unmix. VASP then calculated the cells in r²SCAN+rVV10 at one k-point, without spin. A cell counts as relaxed if no force is over 0.15 eV/Å. A learned potential proposes how the ions follow a strain or a field, and directions in which it slides are pinned. That can leave one cell's modulus a fifth too high. The moduli are Voigt's averages, an upper bound. Neighbours are counted within 0.4 Å of the sum of their covalent radii but not across four-membered rings, and their means are over the atoms. The mean bond length averages each kind of bond's median. The formation energy is from the elements' crystals and molecules, whose runs had their own cutoff and k-meshes, with no correction. The electrons' responses are plain r²SCAN's. The spectrum is of independent electrons on a finer mesh, with the empty bands raised by HSE06's shift. Tauc's line is fitted where α is 100,000 to 400,000 per cm. The index is at 1550 nm, from that spectrum alone. The index leaves out the defects' absorption, below the Tauc gap or under 0.25 eV in r²SCAN. A nearly gapless cell's index can be a fifth from the others'.", "check_against_measurements": {"summary": "Against measurements on chalcogenide films and glasses, this method's mean error, and its root-mean-square error in a change, were: density 3% low and 4% (32 cases, and 1 with no value); Young's modulus 14% low and 20% (32 cases); index 7% high and 11% (18 cases); dielectric constant κ 4% high and 24% (8 cases, and 2 with no value); Tauc gap 22% low and 29% (27 cases). Over amorphous materials of all sorts, they were 1% high and 2% for 50 bond lengths, and 1% high and 13% for 53 coordination numbers. Between like materials the Tauc gap did no better than predicting no change. There were too few cases to judge dielectric constant κ. No formation energy or thermal conductivity was compared.", "properties": {"density": {"bar": "met", "least_change_taken_as_resolved": "10%"}, "Young's modulus": {"bar": "missed, with an error in a change of 20%, against a bar of 13% and 44% for predicting no change", "least_change_taken_as_resolved": "22%"}, "refractive index": {"bar": "missed, with an error in a change of 11%, against a bar of 3.5% and 22% for predicting no change", "least_change_taken_as_resolved": "13%"}, "mean bond length": {"bar": "missed, with an error in a change of 2.7% among films, against a bar of 2% and 22% for predicting no change", "least_change_taken_as_resolved": "4%"}, "mean coordination number": {"bar": "missed, with an error in a change of 13% (15% among films), against a bar of 10% and 69% for predicting no change", "least_change_taken_as_resolved": "17%"}}, "failed": {"Tauc gap, between like materials": "an error in a change of 29%, against a bar of 9% and 24% for predicting no change"}}, "remarks": ["Tauc's line is fitted to the cells' mean r²SCAN spectrum of independent electrons, raised by that much, where α is 100,000 to 400,000 cm⁻¹."], "density_g_per_cm3": {"mean": 3.798, "standard_error": 0.043, "cells": 6}, "youngs_modulus_gpa": {"mean": 15.277, "standard_error": 1.136, "cells": 6}, "refractive_index": {"mean": 2.398, "standard_error": 0.037, "cells": 4}, "static_dielectric_constant": {"mean": 8.606, "standard_error": 0.295, "cells": 4}, "tauc_gap_ev": {"mean": 1.615, "standard_error": 0.041, "cells": 4}, "mean_coordination": {"mean": 2.64, "standard_error": 0.014, "cells": 6}, "mean_bond_length_angstrom": {"mean": 2.364, "standard_error": 0.005, "cells": 6}, "formation_energy_ev_per_atom": {"mean": -0.24, "standard_error": 0.003, "cells": 6}, "reuss_lower_bound_on_youngs_modulus_gpa": 12.625, "neighbours": {"Ge": {"S": {"number": 1.72, "median_distance_angstrom": 2.24}, "Se": {"number": 2.26, "median_distance_angstrom": 2.376}}, "S": {"Ge": {"number": 1.593, "median_distance_angstrom": 2.24}, "S": {"number": 0.037, "median_distance_angstrom": 2.049}, "Se": {"number": 0.093, "median_distance_angstrom": 2.209}, "Sn": {"number": 0.315, "median_distance_angstrom": 2.537}}, "Se": {"Ge": {"number": 1.378, "median_distance_angstrom": 2.376}, "S": {"number": 0.061, "median_distance_angstrom": 2.209}, "Se": {"number": 0.187, "median_distance_angstrom": 2.345}, "Sn": {"number": 0.419, "median_distance_angstrom": 2.584}}, "Sn": {"S": {"number": 1.214, "median_distance_angstrom": 2.537}, "Se": {"number": 2.452, "median_distance_angstrom": 2.584}}}, "spectrum": {"note": "Near and below the gap it includes the defect states that so fast a quench leaves.", "photon_energy_ev": [0.6, 1.1, 1.6, 2.1, 2.6, 3.1, 3.6, 4.1, 4.6], "epsilon_2": [0.0, 0.003, 0.218, 0.821, 1.798, 3.271, 4.377, 4.78, 5.244]}, "notes_on_the_results": {"remarks": ["HSE06's highest filled and lowest empty levels at Γ, which may be a defect's, lie 1.27, 1.95, 1.21, 1.74 eV apart in the cells. It puts the six levels on each side of the gap 0.58 eV further apart, on average, than r²SCAN does.", "The cells' own indices are 2.490, 2.339, 2.423, 2.335, and those cells' mean density is 3.821 g/cm³."]}, "run_times": ["melt and quench on a learned NEP in LAMMPS, and an anneal on PET-MAD-S 1.6, 6 runs (100 atoms): 1,087 to 1,143 s each on 4 vCPUs (AMD EPYC).", "r²SCAN+rVV10 relaxation in VASP, 6 runs (100 atoms): 577 to 3,371 s each on 16 vCPUs (AMD EPYC, Intel Xeon).", "r²SCAN response to a field in VASP, 4 runs (100 atoms): 1,948 to 3,515 s each on 16 vCPUs (AMD EPYC, Intel Xeon).", "r²SCAN+rVV10 force constants in VASP, 4 runs (100 atoms): 561 to 1,007 s each on 16 vCPUs (AMD EPYC, Intel Xeon).", "r²SCAN+rVV10 elastic constants in VASP, 6 runs (100 atoms): 947 to 1,828 s each on 16 vCPUs (AMD EPYC, Intel Xeon).", "HSE06 levels in VASP, 4 runs (100 atoms): 190 to 276 s each on 16 vCPUs (AMD EPYC, Intel Xeon).", "r²SCAN optical spectrum in VASP, 4 runs (100 atoms): 536 to 872 s each on 16 vCPUs (AMD EPYC, Intel Xeon)."]}